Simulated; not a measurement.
{"formula": "TiCoRhGe", "space_group": "F-43m", "property": "optical response and colour of a metal", "method": {"name": "r²SCAN", "program": "dft", "known_error": "In our tests on 21 metals, its reflectance near 633 nm missed the measured one by 4 percentage points in the median, but by 19 to 28 in copper, TiN and AuAl₂, and in an earlier test by 38 in VN."}, "notes": ["The spectrum is that of independent particles, without local fields or spin–orbit coupling. The free electrons' damping isn't calculated, but taken as 0.1 eV. The transitions between bands are smeared by 0.1 eV, and their lifetimes, which would smooth peaks and dips, are left out.", "A reflectance is a flat surface's at normal incidence, and the colour is that of its mirror reflection in daylight. They and ε are means over polarisations. The film is free-standing and has that mean ε, and the sunlight is AM1.5G. The sphere is far smaller than the wavelength, and a value for a range is a mean over photon energy. The dip is the lowest clear local minimum from 390 to 750 nm, and its place is only rough.", "These are the figures of the magnetic order that is given, and can change much with that order. The plasma energy and colour can be far off if the moments are false.", "The remaining notes are on the crystal's structure and ground state.", "r²SCAN puts the magnetic metals Cr, Fe and Co too low in energy beside many of their compounds, so one that has been made can seem unstable, most of all where that element is among its competing phases.", "r²SCAN can give a metal moments that are too large, or that the real one lacks, and can choose the wrong order."], "caution": "Some of these results are doubtful; see the notes after them.", "values": {"unscreened_plasma_energy_of_free_electrons_eV": null, "lowest_plasmon_eV": null, "interband_onset_eV": 0.84, "reflectance_percent": {"450 nm": 51, "550 nm": 55, "633 nm": 50, "650 nm": 49}, "permittivity_at_633_nm": {"ε1": 28, "ε2": 16}, "dip_in_reflectance": {"wavelength_nm": 460, "reflectance_percent": 50}, "interband_ε2": {"0.5 eV": 0.03, "0.75 eV": 0.05, "1 eV": 15, "1.25 eV": 20, "1.5 eV": 16, "2 eV": 17, "3 eV": 27, "5 eV": 12}, "colour_CIELAB": {"L*": 79, "a*": -6, "b*": 2, "C*": 6}, "sunlight_absorbed_by_an_opaque_piece_percent": 49, "daylight_through_a_10_nm_film_percent": 14, "absorption_of_a_small_sphere_in_water_um2_per_um3": {"400 to 700 nm": 6.0, "700 to 1350 nm": 2.2}, "mean_interband_ε2_from_800_to_2500_nm": 11}, "structure": {"cell": {"a": 5.991}, "sites": [["Ti", "4a", 0, 0, 0], ["Co", "4c", 0.25, 0.25, 0.25], ["Rh", "4d", 0.75, 0.75, 0.75], ["Ge", "4b", 0.5, 0.5, 0.5]], "relaxed_in": "r²SCAN", "starting_structure": "a calculated one from the Alexandria database"}, "ground_state": {"method": "r²SCAN", "program": "dft", "energy_above_hull_meV_per_atom": 34, "magnetic_order": "ferromagnetic"}, "notes_on_the_results": {"notes": ["In this method it is a semimetal, whose few free carriers depend on how the Fermi level is smeared. Their plasma energy comes out about 1.0 eV, which is too rough to count as a value, and the plasmon gets none either.", "Up to 8 eV, the mean ε₂ of the transitions between bands has local peaks of 20 at 1.2 eV, 37 at 2.4 eV and 29 at 3.1 eV. It first reaches 1 at 0.84 eV.", "Between 0.5 and 5 eV, a small sphere of it in water absorbs with its most prominent peak at 1.52 eV, where its cross-section for each volume is 3.3 μm² per μm³ and ε is 19 + 15i. By 5 eV that cross-section has risen further, to 45. The sphere's plasmon needs ε₁ near −3.5 and a small ε₂.", "The remaining notes are on the crystal's structure and ground state.", "The crystal's relaxation moved far from the starting structure.", "The crystal's relaxation began in space group I-4m2 with 4 atoms in the primitive cell, and ended within 0.03 Å of the higher symmetry of space group F-43m."]}, "run_times": {"this_property": ["r²SCAN single point with independent-particle optics (4 atoms, 16×16×16 k-mesh, 33 empty bands, k·p interpolation between the k-points, spin-polarised): 89 min on 4 vCPUs (Intel Xeon)."]}}